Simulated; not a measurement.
{"formula": "TaSi2", "space_group": "P6_422", "property": "magnetic order and moments", "units": {"net spin moment": "μB per formula unit"}, "notes": ["The measured volume is a single paper's, mostly at room temperature, and other papers' can differ from it by 1 or 2%.", "A ground state's magnetic order is among collinear orders.", "A ground state's net spin moment is of the spins alone.", "A hybrid's magnetic order is among a few collinear orders from r²SCAN's search.", "The starting structure is a measured one from the Crystallography Open Database, with 9 atoms in the primitive cell.", "Each ground state has the lowest of a few collinear magnetic orders, which needn't be the real crystal's.", "A method without structure_from relaxed the crystal itself. Its time sums all of its runs on this crystal, with any search of magnetic orders. A method with structure_from starts from that ground state, whose runs its time leaves out, and so does one with relaxed_again_from, which then relaxes the crystal by its own method. Runs on elements and free atoms, which many crystals share, are mostly left out too. Machines differ, so like runs' times can differ severalfold. K-points are counted before symmetry."], "calculated": {"the local density approximation": [{"method": "LDA", "program": "our DFT code", "values": {"magnetic order": "none", "net spin moment": 0.0}, "volume_above_measured_percent": -2.9, "vCPU_hours": 0.058, "longest_run": "Our DFT code, LDA single point with band energies (9 atoms, 486 k-points, bands at 152 k-points): 13 s on 4 vCPUs (AMD EPYC)"}], "GGAs": [{"method": "AM05", "program": "VASP 6.6.1", "values": {"magnetic order": "none", "net spin moment": 0.0}, "volume_above_measured_percent": -1.9}, {"method": "BLYP", "program": "our DFT code", "values": {"magnetic order": "none", "net spin moment": 0.0}, "volume_above_measured_percent": 6.1, "vCPU_hours": 0.069, "longest_run": "Our DFT code, BLYP relaxation (9 atoms, 800 k-points, 5 steps): 12 s on 4 vCPUs (AMD EPYC)"}, {"method": "PBE", "program": "VASP 6.6.1", "values": {"magnetic order": "none", "net spin moment": 0.0}, "volume_above_measured_percent": 1.3}, {"method": "PBE", "program": "our DFT code", "values": {"magnetic order": "none", "net spin moment": 0.0}, "volume_above_measured_percent": 1.3, "vCPU_hours": 0.056, "longest_run": "Our DFT code, PBE single point with band energies (9 atoms, 384 k-points, bands at 152 k-points): 12 s on 4 vCPUs (AMD EPYC)"}, {"method": "PBEsol", "program": "our DFT code", "values": {"magnetic order": "none", "net spin moment": 0.0}, "volume_above_measured_percent": -1.2, "vCPU_hours": 0.056, "longest_run": "Our DFT code, PBEsol single point with band energies (9 atoms, 384 k-points, bands at 152 k-points): 12 s on 4 vCPUs (AMD EPYC)"}, {"method": "PBEsol", "program": "VASP 6.6.1", "values": {"magnetic order": "none", "net spin moment": 0.0}, "volume_above_measured_percent": -1.1}, {"method": "revPBE", "program": "our DFT code", "values": {"magnetic order": "none", "net spin moment": 0.0}, "volume_above_measured_percent": 2.4, "vCPU_hours": 0.057, "longest_run": "Our DFT code, revPBE single point with band energies (9 atoms, 384 k-points, bands at 152 k-points): 11 s on 4 vCPUs (AMD EPYC)"}, {"method": "RPBE", "program": "our DFT code", "values": {"magnetic order": "none", "net spin moment": 0.0}, "volume_above_measured_percent": 2.8, "vCPU_hours": 0.059, "longest_run": "Our DFT code, RPBE single point with band energies (9 atoms, 384 k-points, bands at 152 k-points): 13 s on 4 vCPUs (AMD EPYC)"}], "GGAs with dispersion forces": [{"method": "BEEF-vdW", "program": "VASP 6.6.1", "values": {"magnetic order": "none", "net spin moment": 0.0}, "volume_above_measured_percent": 0.8}, {"method": "optB86b-vdW", "program": "VASP 6.6.1", "values": {"magnetic order": "none", "net spin moment": 0.0}, "volume_above_measured_percent": 0.7}, {"method": "optB88-vdW", "program": "VASP 6.6.1", "values": {"magnetic order": "none", "net spin moment": 0.0}, "volume_above_measured_percent": 2.4}, {"method": "PBE+D3", "program": "our DFT code", "values": {"magnetic order": "none", "net spin moment": 0.0}, "volume_above_measured_percent": -2.0, "vCPU_hours": 0.054, "longest_run": "Our DFT code, PBE+D3 single point with band energies (9 atoms, 486 k-points, bands at 152 k-points): 12 s on 4 vCPUs (AMD EPYC)"}, {"method": "rev-vdW-DF2", "program": "VASP 6.6.1", "values": {"magnetic order": "none", "net spin moment": 0.0}, "volume_above_measured_percent": 0.8}, {"method": "revPBE+D3", "program": "our DFT code", "values": {"magnetic order": "none", "net spin moment": 0.0}, "volume_above_measured_percent": -3.8, "vCPU_hours": 0.058, "longest_run": "Our DFT code, revPBE+D3 single point with band energies (9 atoms, 486 k-points, bands at 152 k-points): 12 s on 4 vCPUs (AMD EPYC)"}, {"method": "rVV10", "program": "VASP 6.6.1", "values": {"magnetic order": "none", "net spin moment": 0.0}, "volume_above_measured_percent": 2.7}, {"method": "vdW-DF-cx", "program": "VASP 6.6.1", "values": {"magnetic order": "none", "net spin moment": 0.0}, "volume_above_measured_percent": -0.2}, {"method": "vdW-DF2", "program": "VASP 6.6.1", "values": {"magnetic order": "none", "net spin moment": 0.0}, "volume_above_measured_percent": 7.4}, {"method": "vdW-DF3-opt2", "program": "VASP 6.6.1", "values": {"magnetic order": "none", "net spin moment": 0.0}, "volume_above_measured_percent": 0.5}], "meta-GGAs": [{"method": "LAK", "program": "VASP 6.6.1", "values": {"magnetic order": "none", "net spin moment": 0.0}, "volume_above_measured_percent": 0.9}, {"method": "MS2", "program": "VASP 6.6.1", "values": {"magnetic order": "none", "net spin moment": 0.0}, "volume_above_measured_percent": -1.2}, {"method": "OFR2", "program": "VASP 6.6.1", "values": {"magnetic order": "none", "net spin moment": 0.0}, "volume_above_measured_percent": -0.9}, {"method": "revTPSS", "program": "VASP 6.6.1", "values": {"magnetic order": "none", "net spin moment": 0.0}, "volume_above_measured_percent": -1.7}, {"method": "r²SCAN", "program": "our DFT code", "values": {"magnetic order": "none", "net spin moment": 0.0}, "volume_above_measured_percent": -0.4, "vCPU_hours": 0.17, "H100_GPU_hours": 0.00073, "longest_run": "Our DFT code, r²SCAN single point (9 atoms, 384 k-points, spin-polarised, light settings): 29 s on 4 vCPUs (AMD EPYC 7R43)"}, {"method": "r²SCAN", "program": "VASP 6.6.1", "values": {"magnetic order": "none", "net spin moment": 0.0}, "volume_above_measured_percent": -0.5}, {"method": "r²SCAN", "program": "ABINIT 10.8.3", "values": {"magnetic order": "none", "net spin moment": 0.0}, "volume_above_measured_percent": -0.3}, {"method": "r²SCAN+D3", "program": "our DFT code", "values": {"magnetic order": "none", "net spin moment": 0.0}, "volume_above_measured_percent": -1.9, "vCPU_hours": 0.07, "longest_run": "Our DFT code, r²SCAN+D3 single point with band energies (9 atoms, 384 k-points, bands at 152 k-points): 15 s on 4 vCPUs (AMD EPYC)"}, {"method": "r²SCAN+D4", "program": "our DFT code", "values": {"magnetic order": "none", "net spin moment": 0.0}, "volume_above_measured_percent": -1.1, "vCPU_hours": 0.069, "longest_run": "Our DFT code, r²SCAN+D4 single point with band energies (9 atoms, 384 k-points, bands at 152 k-points): 13 s on 4 vCPUs (AMD EPYC)"}, {"method": "r²SCAN+rVV10", "program": "our DFT code", "values": {"magnetic order": "none", "net spin moment": 0.0}, "volume_above_measured_percent": -0.9, "vCPU_hours": 0.11, "longest_run": "Our DFT code, r²SCAN+rVV10 single point (9 atoms, 968 k-points): 11 s on 4 vCPUs (AMD EPYC)"}, {"method": "r²SCAN-L", "program": "VASP 6.6.1", "values": {"magnetic order": "none", "net spin moment": 0.0}, "volume_above_measured_percent": 0.3}, {"method": "SCAN", "program": "VASP 6.6.1", "values": {"magnetic order": "none", "net spin moment": 0.0}, "volume_above_measured_percent": -1.5}], "hybrid functionals": [{"method": "B3LYP", "program": "our DFT code", "values": {"magnetic order": "none", "net spin moment": 0.0}, "volume_above_measured_percent": 3.0, "vCPU_hours": 1.5, "longest_run": "Our DFT code, B3LYP single point (9 atoms, 108 k-points, spin-polarised): 2.5 min on 16 vCPUs (Intel Xeon)"}, {"method": "HSE06", "program": "our DFT code", "values": {"magnetic order": "none", "net spin moment": 0.0}, "volume_above_measured_percent": -0.6, "vCPU_hours": 0.8, "longest_run": "Our DFT code, HSE06 relaxation (9 atoms, 108 k-points, 4 steps): 67 s on 16 vCPUs (Intel Xeon)"}, {"method": "HSE06", "program": "VASP 6.6.1", "qualified_as": {"magnetic order": "with moments that are too faint to trust"}, "values": {"magnetic order": "ferromagnetic", "net spin moment": 0.24}, "volume_above_measured_percent": -0.8}, {"method": "HSE06+D3", "program": "our DFT code", "values": {"magnetic order": "none", "net spin moment": 0.0}, "volume_above_measured_percent": -4.7, "vCPU_hours": 1.2, "longest_run": "Our DFT code, HSE06+D3 relaxation (9 atoms, 108 k-points, 5 steps): 2.3 min on 16 vCPUs (Intel Xeon)"}, {"method": "HSEsol", "program": "our DFT code", "values": {"magnetic order": "none", "net spin moment": 0.0}, "volume_above_measured_percent": -2.2, "vCPU_hours": 1.5, "longest_run": "Our DFT code, HSEsol relaxation (9 atoms, 108 k-points, 5 steps): 2.7 min on 16 vCPUs (Intel Xeon)"}, {"method": "PBE0", "program": "our DFT code", "values": {"magnetic order": "none", "net spin moment": 0.0}, "volume_above_measured_percent": -0.8, "vCPU_hours": 1.2, "longest_run": "Our DFT code, PBE0 relaxation (9 atoms, 108 k-points, 4 steps): 2.0 min on 16 vCPUs (Intel Xeon)"}, {"method": "r²SCAN0", "program": "our DFT code", "values": {"magnetic order": "none", "net spin moment": 0.0}, "volume_above_measured_percent": -1.8, "vCPU_hours": 1.6, "longest_run": "Our DFT code, r²SCAN0 relaxation (9 atoms, 108 k-points, 5 steps): 3.1 min on 16 vCPUs (Intel Xeon)"}, {"method": "r²SCANh", "program": "our DFT code", "values": {"magnetic order": "none", "net spin moment": 0.0}, "volume_above_measured_percent": -1.0, "vCPU_hours": 1.8, "longest_run": "Our DFT code, r²SCANh single point (9 atoms, 108 k-points, spin-polarised): 2.1 min on 16 vCPUs (Intel Xeon)"}]}}